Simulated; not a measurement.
{"material": "amorphous Ga₂₉In₂₉Sn₂₈Hf₁₄ oxide", "family": "amorphous oxide semiconductors", "design": {"base": "Ga", "second": "In", "second_percent": 29, "third": "Hf", "third_percent": 14, "fourth": "Sn", "fourth_percent": 28}, "nominal_atomic_percent": {"Ga": 10.7, "Hf": 5.17, "In": 10.7, "O": 63.1, "Sn": 10.33}, "method": "One cell of this glass, which learned potentials quenched from the melt and DFT then relaxed. One cell's values scatter about the glass's. Springs kept the hot anions from pairing. So fast a quench leaves more disorder than a real glass has, and the composition may really crystallise or unmix. VASP then calculated the cells in r²SCAN+rVV10 at one k-point, without spin. A cell counts as relaxed if no force is over 0.15 eV/Å. A learned potential proposes how the ions follow a strain or a field, and directions in which it slides are pinned. That can leave one cell's modulus a fifth too high. The moduli are Voigt's averages, an upper bound. Neighbours are counted within 1.32 times the cation's usual distance to its three nearest anions, and their means are over the cations. The mean bond length averages each kind of bond's median. The formation energy is from the elements' crystals and molecules, whose runs had their own cutoff and k-meshes, with no correction. The electrons' responses are plain r²SCAN's. The spectrum is of independent electrons on a finer mesh, with the empty bands raised by HSE06's shift. Tauc's line is fitted where α is 30,000 to 200,000 per cm, and no gap is given where it ends well below the cells' lowest transitions. The index is at 633 nm, from ε∞ in a finite field, with that spectrum's dispersion.", "check_against_measurements": {"summary": "Against measurements on dense films and bulk glasses of oxides and oxynitrides, this method's mean error, and its root-mean-square error in a change, were: density 1% low and 5% (45 cases); Young's modulus 18% low and 21% (29 cases); index 1% high and 3% (34 cases); dielectric constant κ 3% low and 37% (76 cases); Tauc gap 13% low and 23% (31 cases, and 1 with no value). Over amorphous materials of all sorts, they were 1% high and 2% for 50 bond lengths, and 1% high and 13% for 53 coordination numbers. No formation energy or thermal conductivity was compared.", "properties": {"density": {"bar": "met", "least_change_taken_as_resolved": "12%"}, "Young's modulus": {"bar": "missed, with an error in a change of 21% (23% among films), against a bar of 11% and 64% for predicting no change", "least_change_taken_as_resolved": "26%"}, "refractive index": {"bar": "missed, with an error in a change of 4.1% among films, against a bar of 3.5% and 19% for predicting no change", "least_change_taken_as_resolved": "7%"}, "dielectric constant κ": {"bar": "missed, with an error in a change of 37% (45% among films), against a bar of 15% and 90% for predicting no change", "least_change_taken_as_resolved": "57%"}, "mean bond length": {"bar": "missed, with an error in a change of 2.7% among films, against a bar of 2% and 22% for predicting no change", "least_change_taken_as_resolved": "4%"}, "mean coordination number": {"bar": "missed, with an error in a change of 13% (15% among films), against a bar of 10% and 69% for predicting no change", "least_change_taken_as_resolved": "17%"}}}, "atoms_in_the_cell": {"Ga": 11, "Hf": 5, "In": 11, "O": 65, "Sn": 11}, "density_g_per_cm3": 6.923, "youngs_modulus_gpa": 139.034, "mean_coordination": 5.605, "mean_bond_length_angstrom": 2.06, "formation_energy_ev_per_atom": -2.145, "bulk_modulus_gpa": 139.226, "shear_modulus_gpa": 52.129, "failures": [], "structure_from_the_learned_potential": {"cubic_cell_side_angstrom": 10.829, "positions_angstrom": {"Ga": [[4.432, 0.016, 4.885], [7.174, 9.549, 5.632], [10.36, 3.013, 1.86], [10.402, 6.142, 2.24], [5.945, 2.558, 4.848], [5.049, 2.656, 8.165], [2.162, 1.105, 7.493], [2.315, 9.313, 5.975], [9.109, 2.343, 4.325], [2.421, 0.19, 10.284], [5.187, 5.585, 9.688]], "Hf": [[3.439, 4.622, 6.481], [10.338, 1.248, 10.09], [4.024, 1.383, 1.858], [2.185, 3.436, 10.121], [5.278, 10.303, 8.141]], "In": [[7.157, 1.107, 0.047], [2.992, 7.836, 8.513], [10.622, 6.224, 9.466], [4.831, 9.273, 0.46], [7.592, 8.098, 9.5], [0.36, 6.683, 5.619], [10.231, 9.521, 7.529], [5.464, 4.517, 2.053], [7.814, 4.983, 7.909], [7.892, 5.273, 4.404], [8.153, 1.375, 7.267]], "O": [[10.671, 9.607, 2.392], [9.682, 8.376, 9.255], [6.88, 8.842, 7.419], [3.811, 5.849, 2.529], [3.601, 9.244, 4.315], [8.02, 9.529, 3.788], [1.029, 2.319, 6.539], [1.663, 7.043, 9.814], [0.621, 4.232, 9.04], [8.991, 2.074, 2.549], [1.466, 1.519, 9.174], [7.034, 5.804, 6.207], [4.005, 1.067, 7.977], [2.325, 0.841, 3.044], [8.985, 0.0, 0.192], [10.486, 1.005, 4.606], [9.726, 0.56, 8.337], [5.809, 10.81, 6.085], [9.431, 4.638, 1.588], [1.406, 10.19, 7.411], [5.523, 8.599, 2.306], [5.008, 1.339, 3.779], [6.537, 3.835, 3.715], [6.379, 6.33, 3.182], [1.798, 7.711, 6.732], [5.09, 3.244, 6.342], [0.768, 3.186, 3.246], [8.739, 10.451, 6.127], [4.293, 7.377, 10.456], [6.072, 8.168, 4.993], [8.676, 5.556, 9.766], [1.096, 9.414, 4.539], [2.81, 0.566, 5.664], [3.254, 3.53, 8.243], [3.692, 3.323, 2.154], [5.577, 0.366, 1.103], [3.328, 1.817, 10.799], [7.617, 1.956, 5.346], [0.603, 2.511, 0.479], [9.918, 8.319, 5.769], [6.496, 2.962, 0.933], [9.554, 4.034, 5.066], [1.478, 5.019, 6.354], [8.746, 2.525, 10.383], [8.109, 8.285, 0.794], [1.483, 5.016, 1.181], [6.358, 5.586, 0.454], [6.499, 1.251, 8.59], [3.578, 9.805, 9.451], [6.294, 9.688, 9.827], [0.851, 6.013, 3.631], [6.449, 6.644, 8.667], [0.663, 10.341, 10.608], [9.011, 6.807, 3.352], [8.969, 3.246, 7.677], [9.961, 5.867, 7.338], [4.179, 6.078, 7.873], [4.201, 6.264, 5.318], [2.621, 7.917, 2.142], [3.63, 4.871, 10.53], [3.087, 10.344, 1.176], [4.215, 8.816, 7.083], [2.902, 3.537, 4.714], [6.111, 4.012, 8.95], [10.654, 7.203, 0.766]], "Sn": [[5.614, 7.18, 6.747], [9.93, 9.871, 4.377], [2.257, 4.546, 3.055], [10.009, 9.101, 0.498], [1.553, 1.882, 4.604], [4.558, 7.43, 3.676], [10.743, 3.963, 7.085], [7.437, 7.952, 2.632], [1.906, 9.67, 2.711], [2.737, 6.527, 0.652], [7.888, 4.236, 0.226]]}}, "structure_relaxed_by_dft": {"cubic_cell_side_angstrom": 10.811, "positions_angstrom": {"Ga": [[4.423, 0.008, 4.867], [7.164, 9.547, 5.605], [10.324, 2.995, 1.856], [10.389, 6.124, 2.23], [5.927, 2.558, 4.843], [5.044, 2.661, 8.174], [2.165, 1.097, 7.479], [2.328, 9.286, 5.969], [9.084, 2.337, 4.309], [2.427, 0.187, 10.26], [5.178, 5.603, 9.678]], "Hf": [[3.433, 4.617, 6.483], [10.334, 1.255, 10.067], [4.024, 1.387, 1.853], [2.191, 3.44, 10.133], [5.282, 10.298, 8.124]], "In": [[7.161, 1.092, 0.082], [2.971, 7.843, 8.486], [10.603, 6.212, 9.457], [4.835, 9.252, 0.458], [7.595, 8.083, 9.49], [0.336, 6.654, 5.614], [10.225, 9.495, 7.513], [5.437, 4.517, 2.04], [7.809, 4.988, 7.891], [7.88, 5.256, 4.387], [8.139, 1.369, 7.262]], "O": [[10.65, 9.596, 2.39], [9.679, 8.354, 9.242], [6.866, 8.843, 7.4], [3.789, 5.855, 2.533], [3.589, 9.218, 4.273], [8.004, 9.516, 3.763], [1.016, 2.301, 6.529], [1.666, 7.014, 9.781], [0.612, 4.209, 9.044], [8.942, 2.042, 2.528], [1.465, 1.527, 9.162], [7.013, 5.789, 6.184], [4.006, 1.072, 7.956], [2.325, 0.848, 3.037], [8.985, 10.809, 0.186], [10.47, 1.003, 4.578], [9.726, 0.556, 8.314], [5.803, 0.002, 6.07], [9.39, 4.626, 1.599], [1.422, 10.151, 7.429], [5.514, 8.572, 2.298], [4.991, 1.342, 3.762], [6.523, 3.825, 3.695], [6.367, 6.313, 3.177], [1.782, 7.677, 6.714], [5.085, 3.259, 6.343], [0.753, 3.184, 3.248], [8.736, 10.444, 6.101], [4.287, 7.365, 10.435], [6.057, 8.158, 4.98], [8.661, 5.554, 9.76], [1.095, 9.41, 4.538], [2.804, 0.556, 5.652], [3.248, 3.537, 8.248], [3.662, 3.326, 2.152], [5.578, 0.348, 1.121], [3.347, 1.823, 10.765], [7.599, 1.951, 5.344], [0.621, 2.488, 0.499], [9.884, 8.293, 5.758], [6.452, 2.952, 0.922], [9.542, 4.031, 5.055], [1.469, 5.002, 6.358], [8.741, 2.523, 10.381], [8.109, 8.266, 0.793], [1.471, 4.994, 1.166], [6.352, 5.603, 0.465], [6.489, 1.252, 8.585], [3.596, 9.788, 9.425], [6.303, 9.677, 9.807], [0.856, 6.002, 3.63], [6.452, 6.642, 8.643], [0.668, 10.32, 10.583], [9.006, 6.802, 3.348], [8.95, 3.236, 7.673], [9.931, 5.852, 7.334], [4.171, 6.079, 7.871], [4.184, 6.252, 5.318], [2.571, 7.91, 2.105], [3.638, 4.865, 10.542], [3.095, 10.336, 1.18], [4.187, 8.83, 7.038], [2.899, 3.528, 4.721], [6.117, 4.02, 8.955], [10.659, 7.192, 0.76]], "Sn": [[5.609, 7.172, 6.735], [9.914, 9.851, 4.371], [2.248, 4.539, 3.059], [10.005, 9.085, 0.499], [1.547, 1.879, 4.597], [4.559, 7.409, 3.676], [10.726, 3.942, 7.09], [7.427, 7.932, 2.624], [1.902, 9.661, 2.704], [2.72, 6.524, 0.646], [7.856, 4.227, 0.218]]}}, "run_times": ["melt and quench on the learned potential PET-MAD-S 1.6 (with VASP's single points, to correct its pressure), 6 runs (98 to 103 atoms): 3,158 to 5,290 s each on 16 vCPUs (AMD EPYC, Intel Xeon).", "r²SCAN+rVV10 relaxation in VASP, 6 runs (98 to 103 atoms): 733 to 12,932 s each on 16 vCPUs (AMD EPYC, Intel Xeon).", "r²SCAN response to a field in VASP, 3 runs (100 to 103 atoms): 1,786 to 2,808 s each on 16 vCPUs (AMD EPYC, Intel Xeon).", "r²SCAN+rVV10 force constants in VASP, 3 runs (100 to 103 atoms): 1,766 to 2,462 s each on 16 vCPUs (AMD EPYC, Intel Xeon).", "r²SCAN+rVV10 elastic constants in VASP, 5 runs (100 to 103 atoms): 2,458 to 5,555 s each on 16 vCPUs (AMD EPYC, Intel Xeon).", "HSE06 levels in VASP, 3 runs (100 to 103 atoms): 399 to 455 s each on 16 vCPUs (AMD EPYC, Intel Xeon).", "r²SCAN optical spectrum in VASP, 3 runs (100 to 103 atoms): 2,023 to 2,535 s each on 16 vCPUs (AMD EPYC, Intel Xeon)."]}